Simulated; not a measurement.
{"material": "amorphous SiO₂/largely crystalline HfO₂ with an oxide layer of 75% Yb and 25% Ta", "family": "dipole layers between amorphous silica and largely crystalline hafnia", "design": {"dopant": "Yb", "codopant": "Ta", "share": 25}, "added_cations_1e14_per_cm2": {"Ta": 1.81, "Yb": 5.44}, "method": "Learned potentials made this structure. NEP89 quenched the two films, and PET-MAD relaxed them, and then, with every mass set to 25 u, melted the middle of the stack at 5000 K, held it at 3200 K for 4.5 ps, cooled it to 1400 K in 9 ps and then to 100 K, and relaxed it. r²SCAN in VASP at 420 eV (PAW, Γ point, dipole correction) then relaxed it for up to 12 steps, towards 0.12 eV/Å. Atoms tagged 0 stayed where the potentials put them, and those tagged 2 moved as one body. A threshold shift is the vacuum step of a blank, which is the same stack with a layer of HfO₂, less this stack's. The learned potential is poor for open 4f shells, so it melted Lu in place of Yb, and only the DFT relaxation tells the two apart. There Yb is trivalent, with its 4f electrons held in the core, so their levels are left out of the gap. Our DFT code has no PAW file of Eu, Gd or Yb with 4f in the core, so VASP calculated these cells. The undoped ones are our DFT code's.", "check_against_measurements": "This method missed its check: for six elements, differences between mean shifts were 0.32 V off, where 0.25 was allowed and predicting no change gives 0.44. That supports a large change's direction, and not its size. The other quantities are unchecked. No measured shift was compared for Yb.", "limits": "There is no silicon channel, gate metal or fixed charge, and the layer was put at the interface by hand. The potentials have no explicit long-range electrostatics. PET-MAD's energies favour large dipoles more than r²SCAN's do, so it probably exaggerates differences between layers. The slab's free faces can set its gap. The melt's height is fixed by an assumed volume for each oxide, which the added thickness mostly repeats.", "note": "This is one small glass. Its step scatters from glass to glass by 0.6 to 1.2 V, depending on the layer, so only the mean of many is a prediction. A state's shares are of its weight inside VASP's PAW spheres, and another division would give other shares.", "zero_of_the_shifts": "The blank only adds HfO₂ to HfO₂, which should shift nothing, yet its vacuum step lies 0.26 ± 0.05 V from that of the stack with no layer, for an unknown cause. So the zero of these shifts is unsure by about that much, and those from the blank were mostly more negative than the measured ones.", "threshold_shift_of_all_cells_V": {"mean": 0.003, "standard_error": 0.075, "cells": 128, "mean_from_the_stack_with_no_layer": 0.268}, "r2SCAN": {"vacuum_step_hafnia_less_silica_eV": -1.536, "slab_gap_eV": 3.856, "highest_filled_state_shares": {"O": 0.95, "Si": 0.01, "Hf": 0.01, "Yb": 0.03, "Ta": 0.0}, "lowest_empty_state_shares": {"O": 0.14, "Si": 0.0, "Hf": 0.86, "Yb": 0.0, "Ta": 0.0}, "threshold_shift_V": 0.119, "largest_force_left_eV_per_angstrom": 0.481, "dopants": {"Ta": {"effective_coordination_number": 4.87, "oxygen_bond_angstrom": 1.932, "share_of_its_oxygens_on_Si": 0.09, "share_of_its_oxygens_on_Hf": 0.73}, "Yb": {"effective_coordination_number": 5.48, "oxygen_bond_angstrom": 2.217, "share_of_its_oxygens_on_Si": 0.41, "share_of_its_oxygens_on_Hf": 0.69}}, "Si_O_Si_bridges": 41, "oxygens_on_one_Si": 14, "O_O_bonds": 0}, "structure_from_the_learned_potentials": {"cell_angstrom": [10.5, 10.5, 29.0], "elements": "O O O O O O Si O O O O O Si Si O O Si O O Si O O Si Si O O O Si O Si Si O O O O O Si O O O Si O O Si Si Si O Si Si Si Si Si O O Si Si O O O O O Si O O Si O O O O O O O Hf O Hf Hf O Hf Hf Hf O Hf O O O O O O O Hf Hf O Hf Hf O O O O Hf O O O Hf O O O O Hf O O O O O Hf O O O Hf Hf Hf O Hf O O O Hf Hf O O O O O O O O O O Hf Hf O O O Hf O O O O O O Yb Yb Yb Ta O O O O Yb Yb O O O O Ta O Yb", "tags": "1101110100001111010000111111010101100110101000101111100111111001100000012111212122221221212121112122112121121112211121111222212211221222212111221111111111111111111111", "positions_angstrom": [[0.79, 0.862, 14.154], [2.608, 10.495, 12.56], [5.738, 10.232, 6.117], [4.611, 8.779, 12.31], [3.17, 5.795, 12.865], [4.059, 3.952, 11.114], [6.43, 6.566, 7.346], [2.266, 5.717, 10.352], [1.25, 0.537, 7.23], [0.655, 1.933, 5.11], [3.642, 8.702, 6.556], [6.142, 5.999, 8.867], [10.134, 4.416, 11.98], [5.301, 7.148, 9.747], [10.063, 1.324, 8.906], [4.538, 0.375, 10.485], [0.728, 7.141, 7.747], [2.295, 1.821, 9.272], [9.621, 7.134, 5.2], [8.644, 1.46, 8.085], [10.139, 5.967, 7.504], [3.02, 0.403, 5.438], [3.473, 5.417, 11.333], [10.325, 10.234, 13.491], [8.354, 7.426, 16.442], [8.456, 1.579, 11.592], [6.55, 10.464, 12.121], [9.438, 4.801, 14.832], [0.461, 9.756, 5.005], [5.413, 9.723, 11.278], [0.999, 1.764, 8.267], [4.786, 6.434, 11.116], [2.16, 6.698, 7.094], [0.69, 7.409, 9.336], [6.552, 3.304, 11.257], [4.944, 6.432, 6.631], [1.363, 0.512, 5.614], [7.773, 2.408, 9.091], [4.572, 2.641, 13.221], [7.773, 0.113, 7.859], [3.298, 0.498, 9.424], [8.379, 9.39, 5.688], [0.956, 3.586, 12.369], [7.14, 9.61, 6.745], [4.124, 10.233, 6.495], [3.674, 7.267, 7.266], [8.094, 4.814, 15.724], [10.28, 2.947, 6.095], [1.113, 6.8, 10.753], [7.674, 0.895, 12.853], [1.723, 9.636, 11.499], [7.981, 2.811, 10.66], [10.219, 3.454, 15.432], [0.056, 8.493, 7.151], [9.87, 8.713, 5.698], [5.275, 3.654, 12.192], [0.187, 10.034, 11.894], [1.741, 7.995, 11.66], [9.177, 3.91, 10.763], [8.735, 10.41, 13.602], [9.335, 9.82, 16.905], [9.252, 5.818, 6.148], [8.962, 2.128, 6.633], [5.96, 8.574, 10.179], [0.12, 3.076, 16.925], [9.746, 4.379, 5.504], [3.961, 7.389, 8.861], [6.796, 8.162, 7.409], [7.65, 5.815, 6.553], [4.055, 0.388, 7.988], [0.745, 3.134, 7.41], [2.216, 9.896, 9.96], [5.155, 6.65, 22.465], [1.634, 6.709, 16.601], [5.134, 0.229, 18.665], [5.114, 5.12, 17.885], [5.154, 2.766, 23.938], [6.848, 7.861, 19.922], [3.404, 4.062, 23.568], [4.804, 7.166, 13.389], [1.655, 2.766, 23.941], [6.906, 9.313, 23.566], [10.405, 0.283, 22.18], [6.904, 2.812, 21.984], [6.628, 6.719, 18.253], [5.157, 8.018, 23.936], [5.154, 10.458, 23.99], [3.344, 1.193, 15.272], [3.403, 2.811, 21.983], [10.162, 8.223, 19.906], [3.405, 9.312, 23.566], [5.408, 9.292, 20.017], [6.902, 4.062, 23.568], [10.356, 3.126, 19.921], [3.317, 7.751, 14.545], [1.606, 4.317, 19.962], [3.405, 0.284, 22.176], [8.746, 1.642, 20.316], [8.653, 6.648, 22.466], [10.408, 8.063, 21.98], [5.076, 3.525, 16.362], [8.692, 4.183, 19.854], [10.405, 9.31, 23.567], [1.649, 1.723, 20.175], [3.406, 5.535, 22.179], [8.627, 6.849, 20.349], [3.699, 1.693, 18.114], [1.654, 6.648, 22.464], [9.824, 2.11, 17.999], [0.306, 8.87, 14.333], [6.284, 8.028, 14.471], [8.655, 8.017, 23.937], [8.654, 10.459, 23.995], [6.922, 2.94, 19.742], [5.394, 6.192, 16.113], [1.48, 9.449, 16.629], [10.406, 2.81, 21.986], [8.787, 0.326, 18.475], [10.395, 8.182, 16.268], [3.298, 3.031, 19.791], [8.276, 9.238, 19.573], [5.156, 1.399, 22.466], [3.406, 8.061, 21.981], [1.654, 5.208, 23.991], [5.154, 5.208, 23.993], [1.707, 5.883, 18.396], [1.655, 1.398, 22.468], [8.656, 2.768, 23.941], [10.343, 6.13, 14.935], [5.112, 1.574, 20.305], [8.651, 5.208, 23.994], [6.903, 5.534, 22.178], [1.642, 7.25, 20.14], [6.908, 8.063, 21.98], [1.654, 8.017, 23.935], [6.907, 0.286, 22.178], [1.656, 10.458, 23.994], [3.632, 8.046, 19.89], [10.404, 4.062, 23.57], [2.539, 3.865, 15.002], [5.171, 6.809, 20.458], [0.089, 4.443, 17.838], [8.657, 1.4, 22.469], [10.402, 5.534, 22.18], [1.506, 2.272, 16.972], [3.631, 6.632, 18.475], [5.062, 4.064, 19.74], [9.11, 4.483, 13.281], [6.924, 1.278, 18.414], [2.423, 9.748, 14.737], [1.701, 0.381, 18.174], [1.983, 5.972, 14.67], [6.514, 7.752, 16.3], [7.174, 1.987, 13.909], [3.287, 9.691, 18.827], [3.122, 4.237, 17.873], [5.723, 4.955, 13.17], [2.343, 2.203, 13.253], [8.52, 5.542, 18.005], [6.914, 4.116, 18.082], [10.309, 7.104, 18.256], [5.9, 9.288, 17.247], [0.136, 10.037, 19.298], [3.343, 2.759, 16.288], [0.013, 5.983, 11.605], [6.484, 3.717, 14.775]]}, "structure_after_r2SCAN": {"cell_angstrom": [10.5, 10.5, 29.0], "elements": "O O O O O O Si O O O O O Si Si O O Si O O Si O O Si Si O O O Si O Si Si O O O O O Si O O O Si O O Si Si Si O Si Si Si Si Si O O Si Si O O O O O Si O O Si O O O O O O O Hf O Hf Hf O Hf Hf Hf O Hf O O O O O O O Hf Hf O Hf Hf O O O O Hf O O O Hf O O O O Hf O O O O O Hf O O O Hf Hf Hf O Hf O O O Hf Hf O O O O O O O O O O Hf Hf O O O Hf O O O O O O Yb Yb Yb Ta O O O O Yb Yb O O O O Ta O Yb", "tags": "1101110100001111010000111111010101100110101000101111100111111001100000012111212122221221212121112122112121121112211121111222212211221222212111221111111111111111111111", "positions_angstrom": [[0.769, 0.473, 14.096], [2.55, 10.257, 12.438], [5.738, 10.232, 6.117], [4.612, 8.62, 12.416], [3.114, 5.447, 12.693], [4.172, 3.781, 10.874], [6.43, 6.566, 7.346], [2.243, 5.506, 10.192], [1.25, 0.537, 7.23], [0.655, 1.933, 5.11], [3.642, 8.702, 6.556], [6.142, 5.999, 8.867], [10.163, 4.234, 11.986], [5.282, 7.102, 9.754], [10.063, 1.33, 8.902], [4.46, 0.215, 10.51], [0.728, 7.141, 7.747], [2.276, 1.756, 9.3], [9.621, 7.134, 5.2], [8.644, 1.46, 8.085], [10.139, 5.967, 7.504], [3.02, 0.403, 5.438], [3.464, 5.172, 11.153], [10.257, 9.892, 13.425], [8.37, 7.006, 16.3], [8.474, 1.409, 11.595], [6.473, 10.403, 12.154], [9.478, 4.389, 14.826], [0.461, 9.756, 5.005], [5.347, 9.608, 11.358], [0.999, 1.764, 8.267], [4.71, 6.304, 11.056], [2.16, 6.698, 7.094], [0.666, 7.326, 9.348], [6.606, 3.139, 11.28], [4.944, 6.432, 6.631], [1.363, 0.512, 5.614], [7.757, 2.362, 9.098], [4.449, 2.367, 13.001], [7.773, 0.113, 7.859], [3.263, 0.41, 9.415], [8.379, 9.39, 5.688], [0.987, 3.421, 12.435], [7.14, 9.61, 6.745], [4.124, 10.233, 6.495], [3.674, 7.267, 7.266], [8.181, 4.382, 15.778], [10.28, 2.947, 6.095], [1.136, 6.606, 10.7], [7.66, 0.759, 12.864], [1.667, 9.421, 11.373], [8.02, 2.659, 10.676], [10.283, 3.024, 15.354], [0.056, 8.493, 7.151], [9.87, 8.713, 5.698], [5.24, 3.417, 12.089], [0.119, 9.709, 11.813], [1.841, 7.792, 11.568], [9.246, 3.73, 10.747], [8.686, 10.196, 13.559], [9.404, 9.317, 16.779], [9.252, 5.818, 6.148], [8.962, 2.128, 6.633], [5.942, 8.487, 10.259], [0.14, 2.51, 16.83], [9.746, 4.379, 5.504], [3.961, 7.389, 8.861], [6.796, 8.162, 7.409], [7.65, 5.815, 6.553], [4.055, 0.388, 7.988], [0.745, 3.134, 7.41], [2.148, 9.783, 9.849], [5.191, 5.991, 22.337], [1.79, 6.01, 16.519], [5.142, -0.398, 18.582], [5.163, 4.504, 17.868], [5.19, 2.107, 23.81], [6.88, 7.271, 19.814], [3.441, 3.403, 23.44], [4.742, 6.841, 13.25], [1.691, 2.108, 23.813], [6.942, 8.654, 23.438], [10.441, -0.376, 22.052], [6.941, 2.154, 21.856], [6.687, 6.128, 18.158], [5.193, 7.36, 23.808], [5.191, 9.8, 23.862], [3.386, 0.663, 15.144], [3.439, 2.153, 21.856], [10.206, 7.601, 19.764], [3.441, 8.654, 23.438], [5.428, 8.66, 19.921], [6.939, 3.404, 23.44], [10.421, 2.489, 19.815], [3.258, 7.269, 14.454], [1.649, 3.66, 19.905], [3.441, -0.374, 22.048], [8.787, 0.983, 20.206], [8.689, 5.99, 22.338], [10.444, 7.404, 21.852], [5.137, 2.899, 16.354], [8.748, 3.52, 19.811], [10.441, 8.651, 23.439], [1.678, 1.074, 20.057], [3.442, 4.876, 22.051], [8.666, 6.212, 20.201], [3.711, 1.057, 18.017], [1.69, 5.99, 22.336], [9.808, 1.532, 17.87], [0.201, 8.486, 14.209], [6.218, 7.444, 14.415], [8.691, 7.359, 23.809], [8.69, 9.8, 23.867], [6.961, 2.29, 19.648], [5.528, 5.458, 16.051], [1.544, 8.858, 16.45], [10.442, 2.151, 21.858], [8.812, -0.269, 18.373], [10.398, 7.695, 16.115], [3.316, 2.394, 19.699], [8.325, 8.598, 19.413], [5.192, 0.74, 22.338], [3.442, 7.403, 21.854], [1.691, 4.549, 23.863], [5.19, 4.55, 23.865], [1.77, 5.265, 18.281], [1.691, 0.74, 22.34], [8.692, 2.109, 23.813], [10.386, 5.723, 14.92], [5.138, 0.913, 20.211], [8.687, 4.549, 23.866], [6.94, 4.876, 22.05], [1.674, 6.617, 20.016], [6.944, 7.404, 21.853], [1.69, 7.358, 23.807], [6.943, -0.372, 22.05], [1.692, 9.799, 23.866], [3.673, 7.417, 19.78], [10.44, 3.404, 23.442], [2.615, 3.344, 14.964], [5.228, 6.17, 20.34], [0.137, 3.834, 17.813], [8.693, 0.741, 22.341], [10.439, 4.876, 22.052], [1.521, 1.689, 16.875], [3.701, 6.004, 18.394], [5.094, 3.386, 19.664], [9.107, 4.22, 13.261], [6.94, 0.642, 18.343], [2.407, 9.286, 14.535], [1.726, -0.25, 18.031], [2.015, 5.408, 14.551], [6.533, 7.151, 16.235], [7.181, 1.861, 13.922], [3.299, 9.063, 18.739], [3.169, 3.615, 17.838], [5.618, 4.71, 13.103], [2.3, 1.866, 13.212], [8.586, 4.948, 18.077], [6.971, 3.533, 18.066], [10.358, 6.536, 18.093], [5.902, 8.677, 17.199], [0.175, 9.411, 19.173], [3.392, 2.178, 16.235], [0.071, 5.794, 11.607], [6.424, 3.584, 14.785]]}, "run_times": ["melt and quench of 2 cells with the learned potential PET-MAD, 64 runs (166 atoms): 2,061 to 5,567 s each on 4 vCPUs (AMD EPYC, Intel Xeon).", "r²SCAN relaxation in VASP, 128 runs (166 atoms): 935 to 7,889 s each on 16 vCPUs (AMD EPYC, Intel Xeon).", "HSE06 single point in VASP, 4 runs (166 atoms): 1,552 to 1,945 s each on 16 vCPUs (AMD EPYC)."]}